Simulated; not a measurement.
{"formula": "Ra2SrOsO6", "space_group": "I4/m", "property": "relaxed structure and formation energy", "method": {"name": "r²SCAN", "program": "our DFT code", "known_error": "On oxides and halides in our tests, it missed measured formation enthalpies by 0.07 eV per atom and volumes by 1% on average."}, "notes": ["A learned potential took the relaxation's first steps, and DFT finished it. No distortion of lower symmetry was looked for, except any that an order of spins or orbitals brings, so the crystal may be unstable against one.", "The values with spin–orbit coupling rest on a further run, with no atom moved and the spins started along c. All the others leave it out.", "The hull is built from a list of measured and predicted phases of these elements, in the same method. Most of those were relaxed by a learned potential and then loosely by DFT, which in a few left the potential's cell as it was.", "In our tests the cohesive energies of 22 transition metals missed by 0.4 eV per atom on average, and a compound carries its elements' errors in proportion.", "The states at the Fermi level are averaged over about 0.1 eV.", "A label such as O1 counts that element's sites, in the structure's order.", "The formation energy is relative to bcc Ra, fcc Sr (ferromagnetic in r²SCAN, unlike the real metal; the moments lower that metal by about 8 meV per Sr atom), hcp Os and O₂ molecules.", "Nearly all the compounds of Ra from which the hull is built are copies of like elements' compounds, so a missing competing phase is likelier than usual.", "Radium has no stable isotope, so this crystal is radioactive.", "Without a U, r²SCAN can turn an insulating oxide or halide with moments into a metal.", "The magnetic orders were compared without spin–orbit coupling, which is strong on Os, and can change which is lowest.", "r²SCAN can give a metal moments that are too large, or that the real one lacks, and can choose the wrong order."], "caution": "Some of these results are doubtful; see the notes after them.", "values": {"formation_energy_eV_per_atom": -2.404, "energy_above_hull_meV_per_atom": 0, "cohesive_energy_eV_per_atom": 5.39, "band_gap_eV": 0.0, "states_at_fermi_level_per_eV_per_atom": 0.55, "unenhanced_sommerfeld_coefficient_mJ_per_K2_per_mol_of_atoms": 1.3, "density_g_per_cm3": 8.48, "volume_Å3_per_atom": 16.18, "magnetic_order": "antiferromagnetic", "kind_of_order_is_decided_in_this_method": true, "net_moment_μB_per_formula_unit": 0.0, "formation_energy_with_spin_orbit_eV_per_atom": -2.406, "band_gap_with_spin_orbit_eV": 0.0, "states_at_fermi_level_with_spin_orbit_per_eV_per_atom": 0.41, "dimensions_of_bonding": 3, "is_polar": false, "nearest_neighbours_Å": {"Os–O": 1.92, "Sr–O": 2.4, "Ra–O": 3.05}, "neighbours": {"Ra": "12 O (4 at 3.05, 4 at 3.07 and 4 at 3.08 Å) [RaO₁₂ cuboctahedron]", "Sr": "6 O at 2.40 Å [SrO₆ octahedron]", "Os": "6 O at 1.92 Å [OsO₆ octahedron]", "O1": "1 Os at 1.92 Å, 1 Sr at 2.40 Å and 4 Ra at 3.07 Å", "O2": "1 Os at 1.92 Å, 1 Sr at 2.40 Å and 4 Ra (2 at 3.05 and 2 at 3.08 Å)"}, "shortest_distances_of_other_pairs_Å": {"Ra–Sr": 3.75, "Ra–Os": 3.75}, "lowest_mixture_of_other_formulas": [{"formula": "Ra11Os4O24", "space_group": "I4_1/a", "share_of_atoms": 0.709, "formation_energy_eV_per_atom": -2.256, "structure_is_by_analogy": true}, {"formula": "Sr3OsO6", "space_group": "P-1", "share_of_atoms": 0.212, "formation_energy_eV_per_atom": -2.449, "structure_is_by_analogy": true}, {"formula": "SrO", "space_group": "Fm-3m", "share_of_atoms": 0.073, "formation_energy_eV_per_atom": -2.976, "structure_is_from": "the Materials Project"}, {"formula": "Os", "share_of_atoms": 0.006}], "energy_above_that_mixture_meV_per_atom": -68}, "structure": {"cell": {"a": 6.116, "c": 8.649}, "sites": [["Ra", "4d", 0, 0.5, 0.25], ["Sr", "2a", 0, 0, 0], ["Os", "2b", 0, 0, 0.5], ["O", "4e", 0, 0, 0.2778], ["O", "8h", 0.2754, 0.2801, 0]], "relaxed_in": "r²SCAN", "before_relaxation": {"source": "a guess, made by putting other elements into another crystal's structure, with its cell estimated from like compounds, by learned potentials and a fit to DFT's volumes", "space_group": "I4/m", "cell": {"a": 6.085, "c": 8.734}, "sites": [["Ra", "4d", 0, 0.5, 0.25], ["Sr", "2a", 0, 0, 0], ["Os", "2b", 0, 0, 0.5], ["O", "4e", 0, 0, 0.276], ["O", "8h", 0.2415, 0.312, 0]]}}, "repeats": [{"of": "relaxation and ground state", "report": ["VASP relaxed Ra₂SrOsO₆ again in r²SCAN, from our DFT code's structure but with its own starting spins, with VASP's own PAW files and energies of the elements. Our DFT code's values are in brackets.", "It has space group Fm-3m, where our DFT code's has space group I4/m (within 0.1 Å of space group Fm-3m), and no atom shifted by more than 0.009 Å within the cell.", "Formation energy: −2.412 eV per atom (−2.404).", "Volume: 16.20 Å³ per atom (16.18).", "Gap: 0.00 eV (0.00).", "Net moment: 0.00 μB per formula unit (0.00).", "Largest site moment: 0.86 μB (0.87).", "Magnetism: undecided, since the lowest states are too close to rank with confidence. One has a net moment of 2.0 μB per formula unit, and the results here are for another, which is antiferromagnetic, with no net moment. Spins are opposed in half of the Os–Os pairs at 6.12 Å and in all at 8.65 Å. The spins form alternating (111) layers, 5.0 Å apart. The moments within atomic spheres, whose radii are about 0.4 of each atom's shortest bond and so grow with it, are Os ±0.86, O ±0.06 μB. With these spins parallel, the net moment is 2.00 μB per formula unit, which counts the spin outside the spheres too.", "This is the lowest state found from eight collinear starts. On the structure relaxed from parallel spins, rougher runs with fewer k-points give the states these energies in meV per Os, by the share of Os–Os pairs that are opposed: this order (half at 6.12 Å), −2.1; parallel, 0; 7/12 at 6.12 Å, +4.4; 2/3 at 6.12 Å, +19.2. With each relaxed and with the full k-points, this state lies 7.0 meV per Os below parallel spins. The list leaves out the state without moments, which lies at +339.", "This order strains the crystal by up to 0.3% and shifts atoms by up to 0.01 Å, which is averaged out in the structure above."], "run_times": {"this_calculation": ["The learned potential PET-OMat, finite-difference Hessian to precondition DFT's relaxation, 5 runs: from 10 s (10 atoms) to 15 s (20 atoms) on 4 vCPUs, summing to 58 s."]}}], "notes_on_the_results": {"notes": ["The crystal's structure is within 0.1 Å of space group Fm-3m.", "Through its 12 O, Ra shares faces with 6 Ra, 4 Sr and 4 Os, and corners with 12 Ra. Through its 6 O, Sr shares faces with 8 Ra, and corners with 6 Os. Through its 6 O, Os shares faces with 8 Ra, and corners with 6 Sr.", "In its magnetic order, a distortion strains the crystal by up to 0.2% and shifts atoms by up to 0.02 Å, which is averaged out in the structure that is given.", "With spin–orbit coupling any gap is at most 0.05 eV."]}, "run_times": {"relaxation_and_ground_state": ["The learned potential PET-MAD, first guess at the structure, which DFT may not use (10 atoms): 11 s on 4 vCPUs (Intel Xeon).", "Our DFT code, r²SCAN single point, 7 runs (10 atoms): from 12 s (192 k-points, light settings) to 39 s (5×5×5 k-mesh, spin-polarised, light settings) on 4 vCPUs (Intel Xeon), summing to 3.4 min.", "Our DFT code, r²SCAN single point, 3 runs (20 atoms, spin-polarised, light settings): from 13 s (96 k-points) to 38 s (108 k-points) on 16 vCPUs (Intel Xeon), summing to 82 s.", "Our DFT code, r²SCAN relaxation, 5 runs (spin-polarised): from 74 s (10 atoms, 8×8×8 k-mesh, 2 steps) to 11 min (20 atoms, 108 k-points, 20 steps) on 16 vCPUs, summing to 17 min.", "Our DFT code, r²SCAN single point with band energies (20 atoms, 256 k-points, bands at 379 k-points, spin-polarised): 5.2 min on 16 vCPUs (Intel Xeon).", "Our DFT code, r²SCAN single point with density of states (20 atoms, 60 k-points, 480-point k-mesh for the density of states, spin-polarised): 66 s on 16 vCPUs (Intel Xeon).", "Our DFT code, r²SCAN+SOC single point with density of states (20 atoms, 60 k-points, 480-point k-mesh for the density of states): 24 min on 16 vCPUs (Intel Xeon).", "Our DFT code, r²SCAN+SOC single point with band energies (20 atoms, 60 k-points, bands at 11 k-points): 6.1 min on 16 vCPUs (Intel Xeon).", "Together these used 15 vCPU-hours."]}}